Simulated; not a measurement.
{"formula": "C10H7ClN4O7", "space_group": "P-1", "property": "relaxed structure and formation energy", "method": {"name": "r²SCAN+rVV10", "program": "dft", "known_error": "On molecular and organic crystals with hydrogen in our tests, none with a Hubbard U, it put 14 formation energies 0.1 eV per atom below their measured enthalpies, and made volumes 5% too small, on average. Its competing phases and elements may have used any of our builds. Put on one zero, their energies agreed within 0.13 meV per atom in nine of ten, but about one magnetic run in fifty ended in another state."}, "notes": ["The hull is built from a list of measured and predicted phases of these elements, in the same method. Most of those were relaxed by a learned potential and then loosely by DFT, which in a few left the potential's cell as it was.", "The formation energy leaves out zero-point energy, which matters with so much hydrogen, and in our tests those of compounds rich in N–H bonds lay 0.06 to 0.19 eV per atom below their measured enthalpies.", "The cohesive energy is relative to free atoms, and not to free molecules.", "An organic compound can lie far above the hull and still keep, since its bonds change only over high barriers.", "The groups are judged by their atoms' distances, and leave out bonds to metals.", "A label such as C1 counts that element's sites, in the structure's order.", "The formation energy is relative to graphite, H₂ molecules, O₂ molecules, N₂ molecules and Cl₂ molecules.", "Our list of phases has no other structure of this formula, so none was compared.", "In a crystal of molecules, the gap in r²SCAN+rVV10 was typically 35 to 45% narrower than by G₀W₀ in our tests."], "caution": "Some of these results are doubtful; see the notes after them.", "values": {"formation_energy_eV_per_atom": -0.297, "energy_above_hull_meV_per_atom": 430, "cohesive_energy_eV_per_atom": 4.91, "band_gap_eV": 2.79, "gap_is_direct": false, "least_direct_gap_eV": 2.85, "density_g_per_cm3": 1.8, "volume_Å3_per_atom": 10.5, "magnetic_order": "none", "covalent_groups_of_non_metals_per_formula_unit": {"C8H3ClN4O5": 1, "C2H4O2": 1}, "dimensions_of_bonding": 0, "is_polar": false, "nearest_neighbours_Å": {"H–O": 1.01, "H–N": 1.04, "C–H": 1.08, "O–N": 1.22, "C–O": 1.23, "C–N": 1.3, "C–C": 1.38, "C–Cl": 1.7}, "neighbours": {"C1, C4 and C5": "1 N at 1.37 to 1.47 Å and 2 C at 1.38 to 1.41 Å", "C2": "1 H at 1.08 Å and 2 C at 1.38 and 1.40 Å (C–C–C 119°)", "C3": "3 C (1 at 1.40, 1 at 1.41 and 1 at 1.45 Å)", "C6": "2 O at 1.23 and 1.32 Å (123° apart) and 1 C at 1.49 Å", "C7": "1 H at 1.08 Å and 2 N at 1.30 and 1.35 Å (N–C–N 125°)", "C8": "2 C at 1.38 and 1.41 Å (117° apart) and 1 Cl at 1.70 Å", "C9": "1 O at 1.23 Å, 1 N at 1.38 Å and 1 C at 1.45 Å", "C10": "3 H at 1.09 Å and 1 C at 1.49 Å", "H1, H3, H4, H5 and H7": "1 C at 1.08 to 1.09 Å", "H2": "1 O at 1.01 Å, facing 1 O at 1.58 Å (O–H···O 174°)", "H6": "1 N at 1.04 Å, facing 1 O at 1.72 Å (N–H···O 178°)", "O1 and O6": "1 C at 1.23 Å", "O2": "1 H at 1.01 Å and 1 C at 1.32 Å", "O3, O4, O5 and O7": "1 N at 1.22 Å", "N1": "2 C at 1.30 and 1.37 Å (116° apart)", "N2 and N3": "2 O at 1.22 Å (126° apart) and 1 C at 1.46 to 1.47 Å", "N4": "1 H at 1.04 Å and 2 C at 1.35 and 1.38 Å (C–N–C 124°)", "Cl": "1 C at 1.70 Å"}, "lowest_mixture_of_other_formulas": [{"formula": "C3H3O3N3", "space_group": "C2/c", "share_of_atoms": 0.414, "formation_energy_eV_per_atom": -0.711, "structure_is_from": "the Materials Project"}, {"formula": "CO2", "space_group": "Pa-3", "share_of_atoms": 0.207, "formation_energy_eV_per_atom": -1.384, "structure_is_from": "the Materials Project"}, {"formula": "NH4Cl", "space_group": "P-43m", "share_of_atoms": 0.207, "formation_energy_eV_per_atom": -0.706, "structure_is_from": "the Materials Project"}, {"formula": "C", "share_of_atoms": 0.172}], "energy_above_that_mixture_meV_per_atom": 430}, "structure": {"cell": {"a": 7.127, "b": 9.334, "c": 9.227, "alpha": 83.56, "beta": 86.75, "gamma": 90.1}, "sites": [["C", "2i", 0.0041, 0.2179, 0.3701], ["C", "2i", 0.0106, 0.0025, 0.7487], ["C", "2i", 0.0812, 0.0847, 0.3389], ["C", "2i", 0.1745, 0.955, 0.8097], ["C", "2i", 0.1648, 0.7412, 0.6927], ["C", "2i", 0.1938, 0.5664, 0.1094], ["C", "2i", 0.2394, 0.2635, 0.5123], ["C", "2i", 0.2556, 0.8223, 0.7835], ["C", "2i", 0.2583, 0.0422, 0.4009], ["C", "2i", 0.3398, 0.6095, 0.2057], ["H", "2i", 0.0478, 0.8946, 0.2288], ["H", "2i", 0.0892, 0.4027, 0.0308], ["H", "2i", 0.3144, 0.5508, 0.3142], ["H", "2i", 0.3082, 0.3284, 0.5841], ["H", "2i", 0.3363, 0.7249, 0.2128], ["H", "2i", 0.4538, 0.1156, 0.5347], ["H", "2i", 0.4788, 0.5793, 0.1636], ["O", "2i", 0.0815, 0.6518, 0.0518], ["O", "2i", 0.1956, 0.4281, 0.092], ["O", "2i", 0.1902, 0.4962, 0.7389], ["O", "2i", 0.299, -0.0126, 0.0275], ["O", "2i", 0.2785, 0.174, 0.8652], ["O", "2i", 0.3424, 0.9299, 0.3817], ["O", "2i", 0.3648, 0.6061, 0.5601], ["N", "2i", 0.0823, 0.3068, 0.4584], ["N", "2i", 0.2593, 0.0458, 0.9081], ["N", "2i", 0.2463, 0.6033, 0.6608], ["N", "2i", 0.3273, 0.1395, 0.4866], ["Cl", "2i", 0.4612, 0.7617, 0.8529]], "relaxed_in": "r²SCAN+rVV10", "before_relaxation": {"source": "a measured one from the Crystallography Open Database", "space_group": "P-1", "cell": {"a": 7.304, "b": 9.395, "c": 9.685, "alpha": 83.81, "beta": 88.17, "gamma": 89.03}, "sites": [["C", "2i", 0.0007, 0.2149, 0.3688], ["C", "2i", 0.0022, 0.0048, 0.7415], ["C", "2i", 0.0819, 0.0843, 0.3423], ["C", "2i", 0.1646, 0.9627, 0.8006], ["C", "2i", 0.1668, 0.748, 0.6936], ["C", "2i", 0.1803, 0.5652, 0.1194], ["C", "2i", 0.2288, 0.2678, 0.5052], ["C", "2i", 0.2506, 0.8322, 0.7788], ["C", "2i", 0.2573, 0.0445, 0.4056], ["C", "2i", 0.3118, 0.6121, 0.2184], ["H", "2i", 0.0516, 0.9078, 0.2427], ["H", "2i", 0.0904, 0.4106, 0.0632], ["H", "2i", 0.2706, 0.581, 0.3117], ["H", "2i", 0.2823, 0.3286, 0.5615], ["H", "2i", 0.3193, 0.7146, 0.2064], ["H", "2i", 0.4242, 0.1288, 0.5232], ["H", "2i", 0.4304, 0.5709, 0.201], ["O", "2i", 0.0718, 0.6548, 0.0599], ["O", "2i", 0.1843, 0.4333, 0.1002], ["O", "2i", 0.2093, 0.5052, 0.7389], ["O", "2i", 0.2565, 0.0191, 0.0109], ["O", "2i", 0.303, 0.1707, 0.8373], ["O", "2i", 0.342, 0.9331, 0.3915], ["O", "2i", 0.3643, 0.6136, 0.5693], ["N", "2i", 0.074, 0.3073, 0.4532], ["N", "2i", 0.2488, 0.0589, 0.8899], ["N", "2i", 0.2536, 0.6115, 0.6652], ["N", "2i", 0.3205, 0.1448, 0.4845], ["Cl", "2i", 0.4545, 0.7801, 0.8515]]}}, "measured": ["Measured at an unlisted temperature: a = 7.304 Å, b = 9.395 Å, c = 9.685 Å, α = 83.81°, β = 88.17° and γ = 89.03° (Yu, Acta Crystallographica E, 2012; COD 2233471). The relaxed volume is 7.8% smaller. In the measured cell, the relaxed fractional coordinates put the farthest atom 0.50 Å from its measured place. One N atom's 2 nearest O in the measured crystal lie at a mean of 1.19 Å, and in the relaxed one the same atoms lie at a mean of 1.22 Å. Either the calculation or the measurement may be at fault, since published coordinates are often much less sure than the cell."], "notes_on_the_results": {"notes": ["DFT reaches this structure both by itself and after a learned potential has taken the relaxation's first steps. No distortion of lower symmetry was looked for, except any that an order of spins or orbitals brings, so the crystal may be unstable against one.", "The crystal's relaxation moved far from the starting structure.", "Its volume ends 8% smaller than in the measured structure from which it began. The calculation leaves out thermal and zero-point expansion.", "The strongest bonds, judged by their lengths, form separate C₈H₃O₅N₄Cl and C₂H₄O₂ groups, and the shortest contact between those is H–O at 1.58 Å. That joins two of one kind of part, and not parts of different kinds. Between atoms other than H it is O–O at 2.59 Å.", "No moments survive from a start with parallel spins.", "The band gap is indirect, from the zone-boundary point k = (0.5, −0.5, 0) to the zone-boundary point k = (0, 0.5, 0). The least direct gap lies at a point near k = (0.22, 0.38, 0.27). Here k is in the reciprocal axes of the conventional cell."]}, "run_times": {"relaxation_and_ground_state": ["The learned potential PET-MAD, first guess at the structure, which DFT may not use (58 atoms): 21 s on 4 vCPUs (Intel Xeon).", "r²SCAN+rVV10 single point, 2 runs (58 atoms, 18 k-points, spin-polarised): 26 to 49 s each on 16 vCPUs (Intel Xeon).", "r²SCAN+rVV10 relaxation, 6 runs (58 atoms): from 30 s (12 k-points, 12 steps) to 60 s (16 k-points, 14 steps) on 16 vCPUs (Intel Xeon), summing to 4.3 min.", "r²SCAN+rVV10 single point with band energies, 2 runs (58 atoms, 16 k-points): 27 s (bands at 37 k-points) and 41 s (bands at 95 k-points) on 16 vCPUs (Intel Xeon).", "Together these used 1.8 vCPU-hours."]}}